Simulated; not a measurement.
{"formula": "DyRuSi", "space_group": "Pnma", "property": "Mössbauer parameters", "of": {"nucleus": "99Ru"}, "method": {"name": "r²SCAN", "program": "our DFT code", "known_error": "In our tests its isomer shifts missed 11 measured ones by 0.06 mm/s on average, of a range of 1.9."}, "notes": ["The parameters are for atoms at rest. Velocities are for the γ ray of 89.4 keV. The coupling is eQVzz, for the excited level's tabulated quadrupole moment Q of +231 mb (Stone, IAEA, INDC(NDS)-0833, 2021).", "The isomer shift is against Ru metal, from the density at the nucleus by a straight line that is fitted to the measured shifts of 11 sites. Four of those are complex ions, which we calculated in salts of our own choice. We haven't compared this nucleus's calculated couplings with measured ones. Any hyperfine field from the 4f moments of Dy is left out.", "The remaining notes are on the crystal's structure and ground state.", "A real form can lie above another if it is made at high pressure or temperature. DFT can also misrank two forms, as r²SCAN puts rutile above anatase, and hcp Co above bcc.", "Dy is calculated as trivalent, with its 4f electrons held in the core, so their moment and levels are left out. Its PAW file is pslibrary's, regenerated with an added f projector that was set by agreement with VASP."], "caution": "The crystal's structure or ground state is in some doubt; see the notes after the results.", "structure": {"cell": {"a": 6.982, "b": 4.337, "c": 7.013}, "sites": [["Dy", "4c", 0.0165, 0.25, 0.1865], ["Ru", "4c", 0.3481, 0.25, 0.9326], ["Si", "4c", 0.1941, 0.25, 0.6064]], "relaxed_in": "r²SCAN", "starting_structure": "a calculated one from the Materials Project"}, "values": {"sites": {"Ru": {"isomer_shift_mm_per_s": -0.23, "quadrupole_coupling_mm_per_s": 0.56, "Vzz_1e21_V_per_m2": 7.19, "asymmetry": 0.15, "Vzz_axis": "at 18° to its shortest bond (to Si)"}}}, "ground_state": {"method": "r²SCAN", "program": "our DFT code", "energy_above_hull_meV_per_atom": 7, "magnetic_order_without_4f_moments": "none"}, "notes_on_the_results": {"notes": ["By Löwdin's projections, Ru's d orbitals hold 7.52 electrons, and dxy + dx²−y² − (dxz + dyz)/2 − dz² is +0.07, with z along the axis of Vzz. These counts move charge from anions to cations, so they compare only between sites with like neighbours, and to about 0.03 electron. A positive imbalance makes Vzz more positive, but uneven p orbitals, which aren't counted, often outweigh it.", "The remaining notes are on the crystal's structure and ground state.", "The crystal lies 7 meV per atom above another structure of this formula, one built by analogy with a form of GdRuSi, in space group P4/nmm."]}, "run_times": {"this_property": ["Our DFT code, r²SCAN single point with electric field gradients (12 atoms, 882 k-points): 12 s on 16 vCPUs (AMD EPYC).", "Our DFT code, r²SCAN single point with electric field gradients (12 atoms, 400 k-points): 22 s on 4 vCPUs (AMD EPYC).", "Our DFT code, r²SCAN single point (12 atoms, 400 k-points): 28 s on 4 vCPUs (AMD EPYC).", "Together these used 6.5 vCPU-minutes."]}}